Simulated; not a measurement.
{"formula": "HfTe2S6", "space_group": "C2/m", "property": "electric field gradients and quadrupole couplings", "method": {"name": "r²SCAN+rVV10", "program": "dft", "known_error": "In our tests on 74 crystals, 83 quadrupole couplings of various elements lay typically 10% from the measured ones, and within 25% four times in five, though small ones can be far off."}, "notes": ["The gradients are for atoms at rest. Vzz is the tensor's principal value of largest size. A coupling is the size of eQVzz/h, for the isotope's tabulated quadrupole moment Q (Stone, IAEA, INDC(NDS)-0833, 2021). A site's number counts its element's sites in the structure's order.", "Spin–orbit coupling is left out, which can move the gradients at and beside Hf and Te. In our tests it moved some heavy elements' by next to nothing, and Bi's in Bi₂Se₃ by over half.", "The remaining notes are on the crystal's structure and ground state.", "Without spin–orbit coupling, a narrow gap in r²SCAN+rVV10 of a compound of Sb, Te, Hg or Tl can be too wide as well as too narrow."], "structure": {"cell": {"a": 12.118, "b": 3.73, "c": 10.611, "beta": 114.05}, "sites": [["Hf", "2a", 0, 0, 0], ["Te", "4i", 0.3336, 0, 0.6697], ["S", "4i", -0.0057, 0, 0.2369], ["S", "4i", 0.3361, 0, 0.4152], ["S", "4i", 0.3402, 0, 0.9191]], "relaxed_in": "r²SCAN+rVV10", "starting_structure": "a calculated one from the Alexandria database"}, "values": {"sites": {"Hf": {"Vzz_1e21_V_per_m2": -6.89, "asymmetry": 0.63, "isotope": "177Hf", "quadrupole_coupling_size_MHz": 562, "highest_NQR_line_MHz": 115}, "Te": {"Vzz_1e21_V_per_m2": 3.42, "asymmetry": 0.05}, "S1": {"Vzz_1e21_V_per_m2": -10.6, "asymmetry": 0.09, "Vzz_axis": "towards a neighbouring Hf", "isotope": "33S", "quadrupole_coupling_size_MHz": 17.8, "highest_NQR_line_MHz": 8.89}, "S2": {"Vzz_1e21_V_per_m2": -1.89, "asymmetry": 0.4, "Vzz_axis": "along c (towards a neighbouring Te)", "isotope": "33S", "quadrupole_coupling_size_MHz": 3.17, "highest_NQR_line_MHz": 1.63}, "S3": {"Vzz_1e21_V_per_m2": 11.2, "asymmetry": 0.19, "Vzz_axis": "towards a neighbouring Te", "isotope": "33S", "quadrupole_coupling_size_MHz": 18.9, "highest_NQR_line_MHz": 9.49}}}, "ground_state": {"method": "r²SCAN+rVV10", "program": "dft", "energy_above_hull_meV_per_atom": 82, "magnetic_order": "none"}, "notes_on_the_results": {"notes": ["By Löwdin's projections, S1's p orbital along the axis of Vzz holds 1.70 electrons, and the two across it 1.44 each on average; S2's p orbital along the axis of Vzz holds 1.54 electrons, and the two across it 1.49 each on average; S3's p orbital along the axis of Vzz holds 1.35 electrons, and the two across it 1.63 each on average. These counts move charge from anions to cations, so they compare only between sites with like neighbours, and to about 0.03 electron. In our tests such counts followed large changes of a gradient, but not always those of about 10%."]}, "run_times": {"this_property": ["r²SCAN+rVV10 single point with electric field gradients (9 atoms, 180 k-points): 23 s on 4 vCPUs (AMD EPYC).", "r²SCAN+rVV10 single point (9 atoms, 180 k-points): 28 s on 4 vCPUs (AMD EPYC).", "Together these used 3.4 vCPU-minutes."]}}